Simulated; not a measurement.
{"formula": "ZrMn10Si2", "space_group": "P2_1", "property": "plasma frequency and Fermi velocity", "method": {"name": "r²SCAN", "program": "The DFT code and BoltzTraP2 26.3.1", "known_error": "In our tests on 28 metals, its plasma frequencies missed the measured ones by 13% in the median and were mostly too high, most of all in the magnets Fe and FeSn, at 1.7 and 2.6 times the measured."}, "notes": ["BoltzTraP2 interpolated the bands from 450 irreducible k-points. The sums over the Fermi surface are at 300 K, without spin–orbit coupling. The plasma frequency is Drude's, unscreened. All electrons are taken to have one mean free path λ, which isn't calculated. Correlations that make electrons heavier are left out.", "These are the figures of the magnetic order that is given, and can change much with that order.", "The remaining notes are on the crystal's structure and ground state.", "A non-collinear magnetic order, of which none was calculated, may be lower.", "r²SCAN can give a metal moments that are too large, or that the real one lacks, and can choose the wrong order.", "r²SCAN's large moments on Mn made several metals' volumes over 5% too large in our tests."], "structure": {"cell": {"a": 6.52, "b": 8.492, "c": 6.6, "beta": 98.1}, "sites": [["Zr", "2a", 0.1287, 0, 0.375], ["Mn", "2a", 0.1184, 0.9715, 0.8855], ["Mn", "2a", 0.156, 0.3405, 0.3464], ["Mn", "2a", 0.1584, 0.6475, 0.3424], ["Mn", "2a", 0.218, 0.2186, 0.7228], ["Mn", "2a", 0.2259, 0.7288, 0.7149], ["Mn", "2a", 0.2503, 0.4774, 0.976], ["Mn", "2a", 0.381, 0.8129, 0.1112], ["Mn", "2a", 0.3842, 0.4735, 0.6294], ["Mn", "2a", 0.3891, 0.1658, 0.1056], ["Mn", "2a", 0.4791, 0.9754, 0.7285], ["Si", "2a", 0.0018, 0.7104, 0.9806], ["Si", "2a", 0.4862, 0.2161, 0.4965]], "relaxed_in": "r²SCAN", "starting_structure": "a calculated one from the Alexandria database"}, "values": {"plasma_frequency_eV": 1.1, "rms_fermi_velocity_1e5_m_per_s": 1.01, "resistivity_times_mean_free_path_1e-16_ohm_m2": 44.2, "lowest_plasma_frequency_eV": 0.97, "highest_plasma_frequency_eV": 1.21, "resistivity_times_mean_free_path_along_best_axis_1e-16_ohm_m2": 36.7, "resistivity_times_mean_free_path_along_worst_axis_1e-16_ohm_m2": 54.2, "spin_polarisation_of_current_percent": -18}, "ground_state": {"method": "r²SCAN", "program": "dft", "energy_above_hull_meV_per_atom": 78, "magnetic_order": "ferrimagnetic"}, "notes_on_the_results": {"notes": ["The plasma frequency is 1.21 eV along b, 1.11 at 18° from a and 0.97 at 18° from the normal to the ab plane, with a root mean square of 1.10.", "The resistivity times λ is 36.7 × 10⁻¹⁶ Ω m² along b, 45.2 at 10° from a and 54.2 at 10° from the normal to the ab plane, with a harmonic mean of 44.2.", "The mean plasma frequency is 0.70 eV for the majority spin and 0.85 eV for the minority spin, which add in squares. In these sums the two spins have 0.31 and 0.33 states per eV and atom, with root-mean-square velocities of 0.92 and 1.08 × 10⁵ m/s. With one relaxation time, the current's spin polarisation is 18%, in favour of the minority spin.", "The remaining notes are on the crystal's structure and ground state.", "The crystal's relaxation began in space group Cmcm with 26 atoms in the primitive cell, and didn't keep that symmetry."]}, "run_times": {"this_property": ["r²SCAN single point with band energies, 8 runs (26 atoms, 256 k-points, spin-polarised): from 3.6 min (bands at 63 k-points) to 9.3 min (bands at 225 k-points) on 16 vCPUs, summing to 46 min.", "BoltzTraP2, band interpolation and Boltzmann transport, 3 runs (26 atoms, 25 bands): from 4 s (63 irreducible k-points) to 8 s (450 irreducible k-points) on 4 vCPUs (AMD EPYC), summing to 16 s.", "Together these used 12 vCPU-hours."]}}